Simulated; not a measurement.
{"formula": "WO(P2O7)", "space_group": "Pnma", "property": "effective masses", "method": {"name": "r²SCAN without spin–orbit coupling or phonons, as the bare bands' conductivity masses, averaged over each edge's carriers at 300 K", "program": "The DFT code and BoltzTraP2 26.3.1", "known_error": "We have no test on bands as narrow as its holes', whose masses depend strongly on the functional, and whose real carriers often hop as small polarons, while in our tests the electrons' masses of 12 semiconductors were 8% off HSE06's."}, "notes": ["A carrier's mass is the harmonic mean over directions.", "The distance to the next band is the least at one k-point, among the states within 0.1 eV of the edge.", "Values are capped at 50 mₑ. A heavier mass is only rough, and the interpolation's noise can make it far too light.", "Coordinates of k are in the reciprocal axes of the conventional cell.", "The remaining notes are on the crystal's structure and ground state.", "The gap in r²SCAN is typically 20 to 30% too narrow, by our tests."], "caution": "The crystal's structure or ground state is in some doubt; see the notes after the results.", "structure": {"cell": {"a": 10.396, "b": 5.197, "c": 11.496}, "sites": [["W", "4c", 0.1812, 0.25, 0.1384], ["P", "4c", 0.0341, 0.25, 0.8526], ["P", "4c", 0.1244, 0.25, 0.6147], ["O", "4c", 0.1012, 0.25, 0.9669], ["O", "4c", 0.1403, 0.25, 0.755], ["O", "4c", 0.2384, 0.25, 0.2755], ["O", "4c", 0.4918, 0.25, 0.9239], ["O", "8d", 0.0482, 0.5103, 0.1677], ["O", "8d", 0.2102, 0.0154, 0.5797]], "relaxed_in": "r²SCAN", "starting_structure": "a calculated one from the Alexandria database"}, "values": {"electron_mass_mₑ": 1.4, "electron_masses_by_direction_mₑ": {"along b": 0.48, "along a": "over 50", "along c": "over 50"}, "electron_density_of_states_mass_mₑ": 6.2, "effective_density_of_conduction_states_at_300_K_per_cm3": 3.9e+20, "conduction_bottom_at": "Γ", "distance_to_the_next_conduction_band_eV": 0.0, "hole_mass_mₑ": 8.9, "hole_masses_by_direction_mₑ": {"along b": 3.1, "along a": "over 50", "along c": "over 50"}, "hole_density_of_states_mass_mₑ": 12, "effective_density_of_valence_states_at_300_K_per_cm3": 1e+21, "valence_top_at": "zone-boundary point k = (0.5, 0, 0.5)", "distance_to_the_next_valence_band_eV": 0.0}, "ground_state": {"method": "r²SCAN", "program": "dft", "energy_above_hull_meV_per_atom": 23, "magnetic_order": "none"}, "notes_on_the_results": {"notes": ["Electrons, whose edge lies at Γ: 0.48 mₑ along b, 51 along a and 130 along c, with a harmonic mean of 1.41. Their density-of-states mass, with all bands and valleys, is 6.22 mₑ. At the edge's own wavevector, the next band lies 0.04 eV higher. Among the states within 0.1 eV of the edge, that vertical distance falls to zero.", "The valence band comes within 0.02 eV of its top at Γ too.", "Holes, whose edge lies at the zone-boundary point k = (0.5, 0, 0.5): 3.07 mₑ along b, 110 along a and 910 along c, with a harmonic mean of 8.93. Their band comes within 0.02 eV of that edge at Γ, where the gap counts as direct. Their density-of-states mass, with all bands and valleys, is 11.7 mₑ. Two bands meet at the edge, to within 5 meV.", "The remaining notes are on the crystal's structure and ground state.", "The crystal's relaxation began in space group P2_12_12_1 with 44 atoms in the primitive cell, and ended within 0.03 Å of the higher symmetry of space group Pnma.", "Started from a learned potential's guess instead, DFT relaxes the crystal into another form, with space group Pnma and 12.57 Å³ per atom, which is 8 meV per atom lower.", "The crystal lies 23 meV per atom above another structure of this formula, one from the Materials Project in space group C2/m."]}, "run_times": {"this_property": ["r²SCAN single point with band energies, 5 runs (44 atoms, 16 k-points): from 25 s (bands at 24 k-points) to 2.8 min (bands at 320 k-points) on 16 vCPUs (Intel Xeon), summing to 9.3 min.", "r²SCAN single point with band energies (44 atoms, 16 k-points, bands at 1 k-point): 38 s on 4 vCPUs (Intel Xeon).", "BoltzTraP2, band interpolation and Boltzmann transport (44 atoms, 12 bands, 302 irreducible k-points): 4 s on 4 vCPUs (AMD EPYC).", "Together these used 2.5 vCPU-hours."]}}